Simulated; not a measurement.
{"molecule": "W(C2Me2)(CO)4", "what": "How (2-butyne)tetracarbonyltungsten ionises, takes up an electron and breaks into ions, in the gas", "formula": "C8H6O4W", "ligands": {"C2Me2": "2-butyne", "CO": "carbonyl"}, "about": "Each species is calculated as one molecule in vacuum, in its lowest form found. Molecules are chosen to fill series, and some have never been made.", "series": ["The ions of M(C2Me2)(CO)4, in the gas", "The ions of W(CO)4L (L neutral), in the gas", "Ions by the loss of C2Me2 from M(C2Me2)(CO)4, in the gas", "Ions by the loss of L from W(CO)4L (L neutral), in the gas", "Ions by the loss of CO from M(C2Me2)(CO)4, in the gas", "Ions by the loss of CO from W(CO)4L (L neutral), in the gas"], "method": {"program": "PySCF 2.15.1, with density fitting. Our own code converges most of its orbitals, by direct minimisation, moves the atoms, and does some of its sums in a faster order.", "structures": "Relaxed in ωB97X-D3(BJ) and def2-TZVP (def2-SVP on C and H past 12 atoms), with core potentials beyond Kr, and with diffuse s and p functions for an anion. Differences of its forces gave the harmonic vibrations. Hirshfeld's charges and spins rest on spherical, spin-restricted Hartree–Fock atoms in their ground configurations, with fractional fillings.", "search": "A neutral's shapes, conformers and spins were searched with the learned potential OrbMol-v2, and then with DFT. Each ion was relaxed in its likely spins, first in def2-SVP, from the neutral's structure, from forms that the potential proposed and, with up to 8 atoms, from stretched and bent ones. It's the lowest form that any start reached, even if its bonds changed. Other isomers weren't searched for, and may lie lower. For W(C2Me2)(CO)3, a low form with other bonds that the search had passed over was then tried in ωB97M-V. Whatever its spin, such a further form is given only if, with the shared terms, it's over 0.05 eV below the first in ωB97M-V, and below it in another functional too.", "energies": "Differences of single points on those structures, with all electrons and scalar relativity (X2C), in x2c-TZVPPall with diffuse s, p and d functions (on H, x2c-TZVPall with a diffuse s). Each electronic state is the lowest found in ωB97X-D3(BJ), and the other methods start from it. Open shells are unrestricted, and so is a singlet where that was found to lower it. The main method is ωB97M-V, whose VV10 term is added after convergence, and B2GP-PLYP is a double hybrid. Each species has the spin that is lowest in ωB97M-V, unless all three other functionals put another lower. PBE0, and r²SCAN more so, tend to spread a hole or an extra electron too widely, which makes such ions too stable. An anion counts only if it holds its electron, in ωB97M-V and at its own structure, since the energy of one that doesn't depends on the basis.", "shared_terms": "Every method's value includes the same spin–orbit shift, from two-component X2C with Boettger's screening, in a split-valence basis, with 30% exact and 70% non-collinear Slater exchange, whose spin part is scaled where a transition metal's spin would otherwise change. In tests that scaling itself lowered a state by up to 0.14 eV (2% of an ionisation energy), and which states had it isn't recorded. The shift can also miss much of a degenerate level's lowering, which matters most in small radicals of heavy metals. Adiabatic values and thresholds are for 0 K, with the same unscaled zero-point energies. Vertical ones have none. An affinity is positive where the anion lies below the neutral.", "neutrals_whose_search_was_refined_in_PBE0-D3(BJ)_in_dft": ["W(C2Me2)(CO)4", "W(CO)4", "MeC≡CMe", "CO"]}, "checks_against_measurements": ["On 24 measured vertical ionisation energies of transition metals' compounds (d⁰ and d¹⁰ halides and oxides, metallocenes and two carbonyls), ωB97M-V is off by a mean of 0.22 eV (2.3%), which passes the limit of 5% that was set beforehand, as do its trends. It had no case like this one, so this counts as unchecked.", "On 23 measured adiabatic ionisation energies of transition metals' compounds (small oxides, carbonyls, Cp compounds and three monofluorides), ωB97M-V is off by a mean of 0.22 eV (2.9%), which passes the limit of 5% that was set beforehand, as do its trends. It had no case like this one, so this counts as unchecked.", "On 36 measured adiabatic electron affinities of transition metals' compounds (mostly oxides and carbonyls, with only two halides), ωB97M-V is off by a mean of 0.20 eV (9.8%), which passes the limit of 12% that was set beforehand, as do its trends. It had no case like this one, so this counts as unchecked.", "On 14 measured vertical detachment energies (two thirds of them of metal halides' closed-shell anions), ωB97M-V is off by a mean of 0.13 eV (2.7%), but that is too few to judge. It gave no value for 1 more. Its mean signed error is -2.0%, and its largest is 0.22 eV. Its differences between related molecules are 17% off, and 5 of the 5 that are clearly not zero have the right sign. The other methods' mean errors are PBE0-D3(BJ) 11.1% on 14, r²SCAN-D4 15.0% on 14, B2GP-PLYP-D3(BJ) 5.4% on 14, CCSD(T) 1.2% on 14.", "On 16 measured thresholds of dissociative ionisation (of halomethanes, three hydrides and three carbonyls), ωB97M-V is off by a mean of 0.25 eV (2.1%), which passes the limit of 3% that was set beforehand, as do its trends. It had no case like this one, so this counts as unchecked.", "Vertical affinities and the other thresholds have no check of their own."], "check_of_the_search": "120 of these molecules, of up to 25 atoms, were drawn at random and calculated again from other starts, with twice the search. Of 63 main-group ones, 59 kept their ionisation energies and adiabatic affinity within 0.05 eV (about 0.5% of an ionisation energy), and in 1 a value changed by over 0.2 eV or only one search found the ion. Of 57 with a transition metal, 54 kept their ionisation energies and adiabatic affinity within 0.05 eV (about 0.5% of an ionisation energy), and in none a value changed by over 0.2 eV or only one search found the ion.", "check_in_a_second_code": "Psi4 1.11 repeated ωB97M-V's single points for 56 small molecules drawn at random, from its own first guess and with no search for the electronic state. Of 99 adiabatic ionisation energies and affinities, 88 agree within 0.02 eV (about 0.2% of an ionisation energy, or 1% of an affinity), and 9 differ by over 0.1 eV. In 8 of those Psi4's total energies are the higher, as they would be if it stopped in a higher state. The median difference is 0.3 meV. ", "doubts": ["Some of these results are doubtful; see the notes after them."], "ionisation": {"vertical_ionisation_energy": {"eV": {"ωB97M-V": 7.44, "PBE0-D3(BJ)": 7.59, "r²SCAN-D4": 7.61, "B2GP-PLYP-D3(BJ)": 7.62}, "agreement": "They agree on its sign, and span 0.18 eV (2% of ωB97M-V's).", "of_which_eV": {"spin–orbit": -0.01}}, "adiabatic_ionisation_energy": {"eV": {"ωB97M-V": 7.18, "PBE0-D3(BJ)": 7.42, "r²SCAN-D4": 7.5, "B2GP-PLYP-D3(BJ)": 7.44}, "agreement": "They agree on its sign, and span 0.32 eV (4% of ωB97M-V's).", "of_which_eV": {"zero-point": -0.01, "spin–orbit": 0.01}}, "the_ion's_relaxation_from_the_neutral's_structure_in_ωB97M-V_eV": -0.27, "the_orbital_that_is_emptied_in_ωB97M-V": {"percent_on": {"W 5d": 46, "C 2p": 25, "O 2p": 21, "beyond the free atoms' filled and partly filled shells": 4}, "rms_radius_Å": 2.0, "without_that_electron_it_is_a": "doublet"}}, "attachment": {"vertical_electron_affinity": {"eV": {"ωB97M-V": 0.45, "PBE0-D3(BJ)": 0.62, "r²SCAN-D4": 0.66, "B2GP-PLYP-D3(BJ)": 0.42}, "agreement": "They agree on its sign, and span 0.24 eV (53% of ωB97M-V's).", "of_which_eV": {"spin–orbit": 0.0}}, "adiabatic_electron_affinity": {"eV": {"ωB97M-V": 0.84, "PBE0-D3(BJ)": 1.03, "r²SCAN-D4": 1.13, "B2GP-PLYP-D3(BJ)": 0.86}, "agreement": "They agree on its sign, and span 0.29 eV (35% of ωB97M-V's).", "of_which_eV": {"zero-point": 0.07, "spin–orbit": 0.0}}, "anion's_vertical_detachment_energy": {"eV": {"ωB97M-V": 1.84, "PBE0-D3(BJ)": 2.04, "r²SCAN-D4": 2.05, "B2GP-PLYP-D3(BJ)": 1.85}, "agreement": "They agree on its sign, and span 0.21 eV (11% of ωB97M-V's).", "of_which_eV": {"spin–orbit": 0.0}}, "the_ion's_relaxation_from_the_neutral's_structure_in_ωB97M-V_eV": -0.31, "the_extra_electron's_orbital_in_the_relaxed_anion_in_ωB97M-V": {"percent_on": {"C 2p": 41, "W 5d": 29, "O 2p": 18, "C 2s": 5, "beyond the free atoms' filled and partly filled shells": 5}, "rms_radius_Å": 2.3, "without_that_electron_it_is_a": "singlet"}}, "breaking": {"a_threshold_is": "The least energy that an electron has to bring, for two parts at rest in their lowest forms. An ion can appear later than that, since no barrier or rate of breaking is calculated, and attachment happens only at the molecule's resonances, which aren't calculated either. A negative threshold means that the step gives out energy. To break a bond into neutrals or an ion pair, an electron usually has to excite the molecule first, which can take several eV more than the energy given. Only the breaks that are listed were calculated, and another, such as one within a ligand or the loss of H2 or HX, may need less.", "breaks": [{"parts": [{"species": "W(CO)4", "name": "tetracarbonyltungsten", "spins": {"W(CO)4": "singlet", "W(CO)4⁺": "doublet", "W(CO)4⁻": "doublet"}, "in_ωB97M-V_eV": {"adiabatic ionisation energy": 7.83, "adiabatic electron affinity": 1.85}}, {"species": "MeC≡CMe", "name": "2-butyne", "spins": {"MeC≡CMe": "singlet", "MeC≡CMe⁺": "doublet"}, "in_ωB97M-V_eV": {"adiabatic ionisation energy": 9.22}, "notes": ["No form of MeC≡CMe⁻ was found that holds its electron and lies less than 1 eV above MeC≡CMe, in ωB97X-D3(BJ) and without zero-point energy."]}], "thresholds": [{"bond dissociation energy at 0 K": "W(C2Me2)(CO)4 → W(CO)4 + MeC≡CMe", "eV": {"ωB97M-V": 2.55, "PBE0-D3(BJ)": 2.53, "r²SCAN-D4": 2.48, "B2GP-PLYP-D3(BJ)": 2.52}, "agreement": "They agree on its sign, and span 0.07 eV (3% of ωB97M-V's).", "of_which_eV": {"zero-point": -0.04, "spin–orbit": -0.02}}, {"dissociative ionisation": "e⁻ + W(C2Me2)(CO)4 → W(CO)4⁺ + MeC≡CMe + 2 e⁻", "eV": {"ωB97M-V": 10.38, "PBE0-D3(BJ)": 10.76, "r²SCAN-D4": 10.84, "B2GP-PLYP-D3(BJ)": 10.83}, "agreement": "They agree on its sign, and span 0.46 eV (4% of ωB97M-V's).", "of_which_eV": {"zero-point": -0.06, "spin–orbit": -0.04}, "dissociation_energy_of_W(C2Me2)(CO)4⁺_into_these_in_ωB97M-V_eV": 3.21}, {"dissociative ionisation": "e⁻ + W(C2Me2)(CO)4 → W(CO)4 + MeC≡CMe⁺ + 2 e⁻", "eV": {"ωB97M-V": 11.77, "PBE0-D3(BJ)": 11.65, "r²SCAN-D4": 11.46, "B2GP-PLYP-D3(BJ)": 11.88}, "agreement": "They agree on its sign, and span 0.42 eV (4% of ωB97M-V's).", "of_which_eV": {"zero-point": -0.15, "spin–orbit": -0.02}, "dissociation_energy_of_W(C2Me2)(CO)4⁺_into_these_in_ωB97M-V_eV": 4.6}, {"dissociative attachment": "e⁻ + W(C2Me2)(CO)4 → W(CO)4⁻ + MeC≡CMe", "eV": {"ωB97M-V": 0.7, "PBE0-D3(BJ)": 0.5, "r²SCAN-D4": 0.32, "B2GP-PLYP-D3(BJ)": 0.54}, "agreement": "They agree on its sign, and span 0.38 eV (54% of ωB97M-V's).", "of_which_eV": {"zero-point": -0.07, "spin–orbit": -0.04}, "dissociation_energy_of_W(C2Me2)(CO)4⁻_into_these_in_ωB97M-V_eV": 1.54}, {"ion pair": "e⁻ + W(C2Me2)(CO)4 → W(CO)4⁻ + MeC≡CMe⁺ + e⁻", "eV": {"ωB97M-V": 9.92, "PBE0-D3(BJ)": 9.61, "r²SCAN-D4": 9.3, "B2GP-PLYP-D3(BJ)": 9.89}, "agreement": "They agree on its sign, and span 0.62 eV (6% of ωB97M-V's).", "of_which_eV": {"zero-point": -0.18, "spin–orbit": -0.04}}]}, {"parts": [{"species": "W(C2Me2)(CO)3", "name": "(2-butyne)tricarbonyltungsten", "spins": {"W(C2Me2)(CO)3": "singlet"}, "notes": ["Its ions weren't calculated here."]}, {"species": "CO", "name": "carbon monoxide", "spins": {"CO": "singlet", "CO⁺": "doublet"}, "in_ωB97M-V_eV": {"adiabatic ionisation energy": 14.21}, "notes": ["No form of CO⁻ was found that holds its electron and lies less than 1 eV above CO, in ωB97X-D3(BJ) and without zero-point energy."]}], "thresholds": [{"bond dissociation energy at 0 K": "W(C2Me2)(CO)4 → W(C2Me2)(CO)3 + CO", "eV": {"ωB97M-V": 1.82, "PBE0-D3(BJ)": 2.01, "r²SCAN-D4": 2.03, "B2GP-PLYP-D3(BJ)": 1.99}, "agreement": "They agree on its sign, and span 0.21 eV (12% of ωB97M-V's).", "of_which_eV": {"zero-point": -0.09, "spin–orbit": -0.03}}, {"dissociative ionisation": "e⁻ + W(C2Me2)(CO)4 → W(C2Me2)(CO)3 + CO⁺ + 2 e⁻", "eV": {"ωB97M-V": 16.03, "PBE0-D3(BJ)": 15.99, "r²SCAN-D4": 15.87, "B2GP-PLYP-D3(BJ)": 16.01}, "agreement": "They agree on its sign, and span 0.16 eV (1% of ωB97M-V's).", "of_which_eV": {"zero-point": -0.09, "spin–orbit": -0.03}, "dissociation_energy_of_W(C2Me2)(CO)4⁺_into_these_in_ωB97M-V_eV": 8.86}]}], "notes": ["Some or all of the channels that give an ion of W(C2Me2)(CO)3 are missing here, and they may need much less than those given."]}, "structures": [{"species": "W(C2Me2)(CO)4", "spin": "singlet", "in_ωB97X-D3(BJ)": {"parts": [{"part": "W", "count": 1, "Hirshfeld_charge_e": 0.13}, {"part": "C2Me2", "count": 1, "distances_Å": {"W–C": [2.087, 2.087]}, "Hirshfeld_charge_e": -0.03}, {"part": "CO", "count": 2, "distances_Å": {"W–C": 2.012}, "Hirshfeld_charge_e": -0.07}, {"part": "CO", "count": 2, "distances_Å": {"W–C": 2.064}, "Hirshfeld_charge_e": 0.02}], "angles_degrees": {"C–W–C": [84, 100, 162], "C–W–C2Me2": [99, 130]}, "zero_point_energy_eV": 3.267, "atoms_Å": "W 0.000 0.000 0.000; C -0.170 -1.287 3.172; C 0.199 -1.142 1.736; C 0.890 -1.718 0.783; C 1.761 -2.896 0.511; H -1.264 -1.358 3.281; H 0.152 -0.402 3.742; H 0.286 -2.182 3.623; H 1.328 -3.516 -0.289; H 1.893 -3.522 1.408; H 2.752 -2.567 0.163; C 0.892 1.755 -0.417; O 1.483 2.728 -0.576; C -1.163 1.129 1.278; O -1.802 1.737 2.002; C 0.989 -0.669 -1.684; O 1.544 -1.056 -2.602; C -1.598 0.104 -1.218; O -2.541 0.060 -1.874"}}, {"species": "W(C2Me2)(CO)4⁺", "spin": "doublet", "⟨S²⟩_in_ωB97M-V": 0.76, "spins_relaxed": ["doublet", "quartet"], "starts_relaxed": {"by the learned potential": 31, "by DFT": 4}, "in_ωB97X-D3(BJ)": {"parts": [{"part": "W", "count": 1, "Hirshfeld_charge_e": 0.29, "Hirshfeld_spin": 0.55}, {"part": "C2Me2", "count": 1, "distances_Å": {"W–C": [2.058, 2.058]}, "Hirshfeld_charge_e": 0.18, "Hirshfeld_spin": 0.02}, {"part": "CO", "count": 2, "distances_Å": {"W–C": 2.089}, "Hirshfeld_charge_e": 0.14, "Hirshfeld_spin": 0.18}, {"part": "CO", "count": 2, "distances_Å": {"W–C": 2.09}, "Hirshfeld_charge_e": 0.12, "Hirshfeld_spin": 0.04}], "angles_degrees": {"C–W–C": [87, 112, 169], "C–W–C2Me2": [95, 124]}, "zero_point_energy_eV": 3.259, "atoms_Å": "W 0.000 0.000 0.000; C -0.199 -1.248 3.148; C 0.183 -1.123 1.715; C 0.874 -1.701 0.760; C 1.744 -2.872 0.465; H -1.293 -1.307 3.251; H 0.138 -0.367 3.715; H 0.247 -2.148 3.595; H 1.316 -3.477 -0.348; H 1.860 -3.507 1.355; H 2.740 -2.537 0.138; C 1.080 1.765 -0.286; O 1.735 2.683 -0.362; C -1.146 1.057 1.391; O -1.752 1.594 2.181; C 1.040 -0.778 -1.637; O 1.617 -1.240 -2.493; C -1.712 -0.066 -1.197; O -2.660 -0.202 -1.798"}}, {"species": "W(C2Me2)(CO)4⁻", "spin": "doublet", "⟨S²⟩_in_ωB97M-V": 0.78, "spins_relaxed": ["doublet", "quartet"], "starts_relaxed": {"by the learned potential": 27, "by DFT": 3}, "in_ωB97X-D3(BJ)": {"parts": [{"part": "W", "count": 1, "Hirshfeld_charge_e": 0.1, "Hirshfeld_spin": 0.25}, {"part": "C2Me2", "count": 1, "distances_Å": {"W–C": [2.105, 2.105]}, "Hirshfeld_charge_e": -0.38, "Hirshfeld_spin": 0.15}, {"part": "CO", "count": 2, "distances_Å": {"W–C": 2.025}, "Hirshfeld_charge_e": -0.22, "Hirshfeld_spin": 0.32}, {"part": "CO", "count": 2, "distances_Å": {"W–C": 2.029}, "Hirshfeld_charge_e": -0.14, "Hirshfeld_spin": -0.02}], "angles_degrees": {"C–W–C": [80, 125, 136], "C–W–C2Me2": [112, 117]}, "zero_point_energy_eV": 3.197, "atoms_Å": "W 0.000 0.000 0.000; C -3.110 -1.569 0.277; C -1.826 -0.869 0.583; C -1.214 -0.416 1.668; C -1.500 -0.376 3.135; H -3.720 -1.767 1.180; H -3.719 -0.972 -0.424; H -2.915 -2.533 -0.224; H -1.507 0.666 3.499; H -2.470 -0.840 3.398; H -0.706 -0.897 3.698; C 1.438 -1.408 -0.224; O 2.350 -2.105 -0.447; C -0.273 1.901 -0.639; O -0.281 2.983 -1.083; C 1.539 0.919 0.950; O 2.404 1.440 1.516; C -0.126 -0.317 -2.000; O -0.221 -0.509 -3.137"}}], "notes_on_the_results": {"doubts": ["ωB97M-V lies 0.37 eV outside the other functionals' range for e⁻ + W(C2Me2)(CO)4 → W(CO)4⁺ + MeC≡CMe + 2 e⁻, so the main value is unsure. In smaller compounds of transition metals where it did so, CCSD(T) usually lay towards the others."]}, "run_times": ["ωB97X-D3(BJ) relaxations of a neutral species, with its vibrations, and its single points in four functionals and with spin–orbit coupling, and its ions at that structure, its Hartree–Fock orbitals and its dipole in small fields, in PySCF (19 atoms): 1,920 s on 16 vCPUs (AMD EPYC).", "search over the ions' shapes, conformers and spins, with the learned potential OrbMol-v2, 3 runs (9 to 19 atoms): 36 to 172 s each on 4 vCPUs (AMD EPYC).", "ωB97X-D3(BJ) relaxations of a cation, with its vibrations, and its single points in four functionals and with spin–orbit coupling, in PySCF (19 atoms): 2,088 s on 16 vCPUs (AMD EPYC).", "ωB97X-D3(BJ) relaxations of an anion, with its vibrations, and its single points in four functionals and with spin–orbit coupling, in PySCF (19 atoms): 2,446 s on 16 vCPUs (AMD EPYC).", "ωB97X-D3(BJ) relaxations of a neutral species, with its vibrations, and its single points in four functionals and with spin–orbit coupling, and its ions at that structure, its Hartree–Fock orbitals and its dipole in small fields, in PySCF (9 atoms): 1,508 s on 8 vCPUs (AMD EPYC).", "ωB97X-D3(BJ) relaxations of a cation, with its vibrations, and its single points in four functionals and with spin–orbit coupling, in PySCF (9 atoms): 2,378 s on 8 vCPUs (AMD EPYC).", "ωB97X-D3(BJ) relaxations of an anion, with its vibrations, and its single points in four functionals and with spin–orbit coupling, in PySCF (9 atoms): 2,426 s on 8 vCPUs (AMD EPYC).", "ωB97X-D3(BJ) relaxations of a neutral species, with its vibrations, and its single points in four functionals and with spin–orbit coupling, and its ions at that structure, its Hartree–Fock orbitals and its dipole in small fields, in PySCF, 2 runs (2 to 10 atoms): 21 to 196 s each on 4 vCPUs (AMD EPYC).", "ωB97X-D3(BJ) relaxations of a cation, with its vibrations, and its single points in four functionals and with spin–orbit coupling, in PySCF, 2 runs (2 to 10 atoms): 26 to 349 s each on 4 vCPUs (AMD EPYC).", "ωB97X-D3(BJ) relaxations of an anion, in PySCF, 2 runs (2 to 10 atoms): 14 to 78 s each on 4 vCPUs (AMD EPYC).", "search over shapes, conformers and spins, with the learned potential OrbMol-v2 (17 atoms): 105 s on 4 vCPUs (AMD EPYC).", "ωB97X-D3(BJ) relaxations of a neutral species, with its vibrations, and its single points in four functionals and with spin–orbit coupling, in PySCF (17 atoms): 1,354 s on 16 vCPUs (AMD EPYC).", "ωB97X-D3(BJ) relaxations of a neutral species, with a single point in ωB97M-V, in PySCF (17 atoms): 373 s on 8 vCPUs (AMD EPYC)."]}